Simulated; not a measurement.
{"formula": "AgS2O6F2", "space_group": "P2_1/c", "property": "refractive index and optical absorption", "method": {"name": "r²SCAN by independent particles, moved to HSE06's gap, without excitons, local fields, phonons or spin–orbit coupling", "program": "dft", "known_error": "We have no test on magnets, and in our tests on 54 other crystals with direct gaps over 1.2 eV, it missed the refractive index measured below the gap by 3% on average."}, "notes": ["The onsets share the error of HSE06's gap. We have no test on such magnets, and in our tests on 44 magnetic insulators of 3d metals HSE06 missed the measured gap by 0.7 eV on average.", "The remaining notes are on the crystal's structure and ground state.", "r²SCAN can choose the wrong magnetic order, or give one to a crystal that really has none."], "caution": "Some of these results are doubtful; see the notes after them.", "structure": {"cell": {"a": 10.24, "b": 7.819, "c": 8.965, "beta": 113.46}, "sites": [["Ag", "2a", 0, 0, 0], ["Ag", "2d", 0.5, 0, 0.5], ["S", "4e", 0.1467, 0.2193, 0.3306], ["S", "4e", 0.344, 0.7344, 0.2034], ["O", "4e", 0.0255, 0.2045, 0.174], ["O", "4e", 0.1465, 0.1186, 0.9108], ["O", "4e", 0.2101, 0.6906, 0.6798], ["O", "4e", 0.282, 0.1744, 0.3311], ["O", "4e", 0.3515, 0.6641, 0.0567], ["O", "4e", 0.4709, 0.6641, 0.7957], ["F", "4e", 0.114, 0.0833, 0.4392], ["F", "4e", 0.3585, 0.5747, 0.3134]], "relaxed_in": "r²SCAN", "starting_structure": "a calculated one from the Materials Project"}, "values": {"refractive_index_at_long_wavelengths": 1.77, "electronic_permittivity": 3.12, "refractive_index_at_589_nm": 1.99, "refractive_index_at_589_nm_by_polarisation": {"perpendicular to the bc plane": 1.83, "along b": 2.02, "along c": 2.12}, "birefringence_at_long_wavelengths": 0.156, "birefringence_at_589_nm": 0.287, "abbe_number": null, "onset_of_direct_absorption_at_1_per_μm_eV": 2.33, "onset_above_band_gap_eV": 0.34, "onset_of_direct_absorption_at_10_per_μm_eV": 2.49, "direct_absorption_at_589_nm_per_μm": 0, "efficiency_of_an_ideal_solar_cell_0.5_μm_thick_by_direct_absorption_percent": 13.0}, "ground_state": {"method": "r²SCAN", "program": "dft", "energy_above_hull_meV_per_atom": 0, "magnetic_order": "ferromagnetic", "kind_of_order_is_decided_in_this_method": false}, "notes_on_the_results": {"notes": ["Every transition is moved up by 1.34 eV, which makes the least direct gap 2.29 eV, as in HSE06. The band gap in HSE06 is 1.99 eV, and without a phonon or the flip of a spin nothing is absorbed between the two.", "The transition across r²SCAN's least direct gap, at Γ, is forbidden or nearly so: its Kane energy 2|p|²/m is under 0.01 eV. No transition at that point up to 3.0 eV higher has a mean Kane energy of 1 eV.", "The polarisations' onsets lie close together: their spread, from where one reaches 1 per μm to where all do, is 0.06 eV.", "Up to 9 eV, the mean ε₂, smoothed, has peaks of 5.7 at 3.1 eV, 0.65 at 5.2 eV and 0.26 at 7.0 eV.", "The mean index rises by 0.1186 from 656 to 486 nm, for an Abbe number of 8.4, which doesn't count, since the crystal absorbs at or near those wavelengths.", "Sunlight (AM1.5G) offers 14.7 mA/cm² above the band gap of 1.99 eV, of which a film 500 nm thick on a mirror, with no reflection at its front, absorbs 8.4 by direct transitions. With only the radiative loss of a perfect absorber with that gap, a film's efficiency would be 13.0%. That is as uncertain as the absorption near the edge.", "The shift exceeds the gap that it corrects, so the strength of the absorption near the edge is uncertain. Where that absorption is strong, the index is uncertain too, even at long wavelengths. In a magnet one shift for all transitions is crude, and those within an ion's own shell, which colour many such crystals, are missing. Local fields, which are strong in a molecule or a molecular ion, would lower the index most along its bonds, and can halve the birefringence.", "The remaining notes are on the crystal's structure and ground state.", "The magnetic order is undecided, since the lowest states are too close to rank with confidence.", "Without a U, the gap in r²SCAN of a compound with moments on an open d shell can be several times too narrow."]}, "run_times": {"this_property": ["HSE06 single point (44 atoms, 18 k-points, spin-polarised): 59 s on 32 vCPUs (AMD EPYC).", "r²SCAN single point with independent-particle optics, 2 runs (44 atoms, 80 k-points, spin-polarised): 1.8 min (1 k-point for the optics, 57 empty bands) and 45 min (137 empty bands) on 16 vCPUs (AMD EPYC).", "Together these used 13 vCPU-hours."]}}